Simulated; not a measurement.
{"material": "amorphous B₃₂Ti₃₀Ta₂₃W₁₅", "nominal_atomic_percent": {"B": 32.0, "Ta": 23.0, "Ti": 30.0, "W": 15.0}, "how_its_cells_were_made": "The learned potential PET-MAD-S 1.6 cooled 6 melts of about 100 atoms (starting temperature 4400 to 4500 K) at 120 K/ps, with its pressure corrected to DFT's, to 45% of their starting temperature, and then to 300 K in a few ps. VASP, in r²SCAN at one k-point, without spin, then relaxed each glass's atoms and volume at 0 K. So fast a quench leaves more disorder than a real glass has, and the composition may really crystallise or unmix.", "cell": "Number 4 of 6. One cell's values scatter about the glass's.", "atoms_in_the_cell": {"B": 33, "Ta": 23, "Ti": 30, "W": 15}, "structure": {"method": "A learned potential's quench, relaxed in r²SCAN by VASP.", "cubic_cell_side_angstrom": 11.142, "positions_angstrom": {"B": [[7.02, 2.79, 1.5], [5.29, 7.34, 2.12], [7.04, 0.75, 9.08], [10.3, 1.58, 6.81], [2.6, 0.26, 9.58], [7.85, 10.82, 10.2], [1.75, 3.61, 9.26], [2.63, 3.66, 7.71], [7.97, 8.03, 3.84], [1.06, 8.5, 4.97], [7.31, 10.54, 6.39], [10.23, 9.36, 7.57], [5.15, 10.66, 1.26], [4.14, 8.12, 3.42], [9.89, 5.14, 7.69], [4.7, 9.53, 8.14], [0.76, 8.19, 9.72], [5.31, 8.61, 9.69], [7.11, 5.64, 0.14], [10.04, 6.02, 6.12], [1.36, 5.57, 2.01], [5.82, 1.79, 9.77], [6.3, 3.11, 5.67], [4.23, 0.31, 5.58], [9.35, 0.51, 2.83], [7.01, 6.12, 7.72], [8.79, 6.35, 11.12], [5.91, 5.46, 8.89], [0.69, 0.62, 1.22], [3.44, 8.73, 7.11], [6.1, 2.15, 2.87], [8.72, 9.56, 6.75], [4.18, 5.27, 4.5]], "Ta": [[4.9, 6.61, 10.98], [0.57, 6.18, 4.55], [8.27, 4.79, 9.32], [8.16, 1.86, 6.51], [3.16, 7.03, 5.49], [1.0, 5.3, 7.65], [1.97, 6.72, 0.07], [2.92, 10.92, 7.41], [9.75, 11.12, 0.37], [8.24, 2.71, 3.72], [2.3, 4.12, 5.35], [4.98, 10.89, 10.08], [9.15, 7.32, 7.73], [1.15, 8.23, 7.28], [4.84, 1.98, 0.95], [0.39, 10.72, 3.21], [2.76, 0.05, 0.66], [10.83, 4.09, 3.01], [7.25, 0.46, 1.87], [1.72, 8.02, 2.8], [4.25, 0.44, 3.18], [10.47, 6.66, 1.64], [1.22, 1.98, 7.46]], "Ti": [[0.35, 4.42, 0.04], [9.26, 0.13, 8.36], [8.87, 5.84, 3.98], [9.38, 8.84, 10.3], [5.59, 0.56, 7.45], [3.12, 4.13, 0.4], [10.17, 2.12, 1.51], [7.3, 7.85, 6.04], [2.94, 8.88, 9.57], [8.49, 10.47, 4.53], [5.94, 6.7, 4.16], [4.13, 2.44, 6.5], [0.2, 10.68, 6.15], [5.0, 7.3, 7.87], [9.18, 9.18, 2.29], [6.25, 3.23, 8.12], [5.87, 4.83, 2.01], [1.94, 2.35, 2.37], [0.56, 10.38, 9.1], [0.68, 9.26, 0.54], [6.17, 9.33, 3.11], [2.81, 9.74, 4.86], [10.27, 3.09, 8.69], [10.0, 8.26, 5.15], [8.61, 4.4, 1.19], [2.15, 1.28, 4.92], [7.98, 2.05, 10.58], [3.74, 5.05, 8.89], [10.47, 3.79, 5.87], [1.05, 1.8, 10.52]], "W": [[7.58, 7.15, 1.67], [8.03, 4.66, 6.37], [3.68, 2.25, 9.27], [5.24, 9.42, 5.84], [3.5, 6.03, 2.57], [6.69, 9.23, 0.35], [6.27, 0.91, 4.83], [3.83, 8.8, 1.23], [10.53, 6.33, 9.75], [5.41, 5.1, 6.27], [4.56, 3.23, 3.98], [6.97, 9.58, 8.43], [7.23, 7.26, 9.71], [5.9, 3.9, 10.65], [10.7, 1.69, 4.49]]}}, "density": {"method": "The volume that VASP's r²SCAN gave after the learned potential's quench.", "known_error": "Against 31 measured amorphous metals it was 3% high on average, and its root-mean-square error in a change was 9%.", "g_per_cm3": 10.5}, "resistivity": {"method": "Calculated by the Kubo–Greenwood formula, in r²SCAN without spin, by our plane-wave PAW DFT code, at 500 eV on a shifted 3×3×3 mesh. The formula's delta function is broadened to a half-width of 0.1 eV at 1/e of its height. The conductivity is averaged over the axes. The structure is VASP's relaxed one, with no thermal motion, so the temperature enters only by the Fermi function. Spin–orbit coupling, localisation beyond the cell, and a real sample's impurities, voids and surfaces are left out.", "known_error": "It narrowly missed our bar on 93 measured amorphous metals with under 40% of Mn, Fe and Co. It was about 10% low on average, and the root-mean-square error of the logarithm was 26% (32% among films), against 53% for one constant. By a split made afterwards, the 71 that are based on transition metals give 21% against 28%, with 83% of clearly different pairs in the right order, where our bar is 85%. All ten that measure over 300 µΩ cm came out at 0.4 to 0.7 of that. Only one of the 93 held nitrogen, and none was a boride or phosphide of an early transition metal.", "at_300_k_microohm_cm": 203.0, "at_other_broadenings_microohm_cm": {"0.05 eV": 217.0, "0.2 eV": 200.0, "0.4 eV": 187.0}, "notes_on_the_results": {"cautions": ["The ten checked alloys that were calculated at over 200 µΩ cm came out at 0.5 to 1.4 of their measured values, and mostly too low."]}}, "density_of_states": {"method": "Our sums over the same levels, in r²SCAN without spin, by our plane-wave PAW DFT code, each broadened by exp(−x²/s²) with s = 0.15 eV, and counting both spins.", "known_error": "It wasn't checked against measurements. A measured Sommerfeld coefficient is larger than the bare one, by the electrons' coupling to vibrations and spins.", "at_the_fermi_level_per_ev_and_atom": 0.59}, "run_times": ["r²SCAN ground state and Kubo–Greenwood sums in our DFT code (101 atoms): 179 s on 16 vCPUs (AMD EPYC)."]}